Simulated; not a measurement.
{"formula": "Sc4Pd2AuIn", "space_group": "R-3m", "property": "plasma frequency and Fermi velocity", "method": {"name": "r²SCAN", "program": "The DFT code and BoltzTraP2 26.3.1", "known_error": "In our tests on 28 metals, its plasma frequencies missed the measured ones by 13% in the median and were mostly too high, most of all in the magnets Fe and FeSn, at 1.7 and 2.6 times the measured."}, "notes": ["BoltzTraP2 interpolated the bands from 1030 irreducible k-points. The sums over the Fermi surface are at 300 K, without spin–orbit coupling. The plasma frequency is Drude's, unscreened. All electrons are taken to have one mean free path λ, which isn't calculated. Correlations that make electrons heavier are left out."], "structure": {"cell": {"a": 4.778, "c": 23.537}, "sites": [["Sc", "6c", 0, 0, 0.1199], ["Sc", "6c", 0, 0, 0.3714], ["Pd", "6c", 0, 0, 0.241], ["Au", "3a", 0, 0, 0], ["In", "3b", 0, 0, 0.5]], "relaxed_in": "r²SCAN", "starting_structure": "a calculated one from the Alexandria database"}, "values": {"plasma_frequency_eV": 4.38, "rms_fermi_velocity_1e5_m_per_s": 4.61, "resistivity_times_mean_free_path_1e-16_ohm_m2": 12.4, "lowest_plasma_frequency_eV": 3.99, "highest_plasma_frequency_eV": 4.56, "resistivity_times_mean_free_path_along_best_axis_1e-16_ohm_m2": 11.6, "resistivity_times_mean_free_path_along_worst_axis_1e-16_ohm_m2": 14.6}, "ground_state": {"method": "r²SCAN", "program": "dft", "energy_above_hull_meV_per_atom": 37, "magnetic_order": "none"}, "notes_on_the_results": {"notes": ["The plasma frequency is 4.56 eV in the ab plane and 3.99 along c, with a root mean square of 4.38. On their own k-mesh, these sums have 0.67 states per eV and atom at the Fermi level.", "The resistivity times λ is 11.6 × 10⁻¹⁶ Ω m² in the ab plane and 14.6 along c, with a harmonic mean of 12.4."]}, "run_times": {"this_property": ["r²SCAN single point with band energies, 2 runs (8 atoms, 256 k-points): 14 s (bands at 58 k-points) and 23 s (bands at 144 k-points) on 4 vCPUs (AMD EPYC).", "r²SCAN single point with band energies, 5 runs (8 atoms, 256 k-points): from 11 s (bands at 320 k-points) to 20 s (bands at 1,030 k-points) on 16 vCPUs (AMD EPYC), summing to 67 s.", "BoltzTraP2, band interpolation and Boltzmann transport, 4 runs (8 atoms, 5 bands): from 5 s (58 irreducible k-points) to 10 s (1,030 irreducible k-points) on 4 vCPUs (AMD EPYC), summing to 26 s.", "Together these used 22 vCPU-minutes."]}}